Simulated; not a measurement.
{"formula": "Zn4(P2S6)3", "space_group": "C2/m", "property": "Seebeck coefficient against doping and temperature", "of": {"carriers": "electrons"}, "method": {"name": "Boltzmann equation at a constant relaxation time, on r²SCAN's bands with spin–orbit coupling and without rVV10", "program": "The DFT code and BoltzTraP2 26.3.1", "known_error": "In our only tests with gaps over 1 eV in r²SCAN, on three oxides and TiCoSb, whose gaps reach 2.2 eV, it fell short of all 14 measured coefficients, typically by a third. Our checks add no k-points between the lines that a note describes, so a value can occasionally be off by several times what they show, above all where many bands cross near an edge, as in a supercell."}, "notes": ["Each mass is that of one parabolic band with as many electrons and the same conductivity or Seebeck coefficient.", "The values without an axis are for grains of all orientations side by side. In so low a symmetry the axes are the conductivity's principal ones, which are found anew at each doping and temperature.", "While one sign of carrier conducts, the coefficient depends on how the relaxation time changes with energy, and not on its length. The second set of values has scattering in proportion to the density of states, which in doped crystals missed measurements by more, nearly always falling short, and sometimes had the wrong sign.", "The highest power factor is sought among the dopings of 10¹⁷ to 10²¹ per cm³ that give the coefficient the carriers' own sign, and leave the Fermi level within 0.5 eV of the gap.", "Doping only moves the Fermi level in the static crystal's bands, which is crude at 10²¹ per cm³. Phonon drag and polarons are left out, and whether the crystal can be so doped or so heated isn't calculated.", "The remaining notes are on the crystal's structure and ground state.", "The gap in r²SCAN+rVV10 is typically 20 to 30% too narrow, by our tests."], "values": {"net_doping_per_cm3": [1e+18, 1e+19, 1e+20, 1e+21], "seebeck_coefficient_microvolt_per_K": {"300 K": [-629, -430, -233, -40], "600 K": [-671, -473, -273, -60], "900 K": [-689, -490, -290, -77]}, "seebeck_coefficient_with_scattering_by_density_of_states_microvolt_per_K": {"300 K": [-594, -396, -202, -15], "600 K": [-650, -452, -253, -49], "900 K": [-676, -478, -278, -70]}, "seebeck_coefficient_by_axis_microvolt_per_K": {"best conducting": {"300 K": [-631, -433, -235, -44], "600 K": [-673, -474, -275, -62], "900 K": [-689, -490, -290, -75]}, "second": {"300 K": [-625, -426, -228, -25], "600 K": [-662, -464, -263, -46], "900 K": [-680, -482, -281, -66]}, "third": {"300 K": [-633, -436, -250, -100], "600 K": [-716, -517, -320, -118], "900 K": [-738, -540, -341, -135]}}, "conductivity_over_relaxation_time_1e18_per_ohm_m_s": {"300 K": [0.011, 0.11, 1.1, 7.5], "600 K": [0.0079, 0.079, 0.76, 5.2], "900 K": [0.0056, 0.056, 0.54, 3.8]}, "conductivity_over_relaxation_time_by_axis_1e18_per_ohm_m_s": {"best conducting": {"300 K": [0.021, 0.21, 2.0, 14], "600 K": [0.014, 0.14, 1.4, 9.6], "900 K": [0.01, 0.1, 1.0, 7.0]}, "second": {"300 K": [0.013, 0.13, 1.2, 7.4], "600 K": [0.0081, 0.081, 0.78, 4.9], "900 K": [0.0055, 0.055, 0.53, 3.5]}, "third": {"300 K": [0.0012, 0.012, 0.12, 1.1], "600 K": [0.0011, 0.011, 0.11, 0.99], "900 K": [0.00095, 0.0095, 0.094, 0.85]}}, "undoped_seebeck_coefficient_microvolt_per_K": {"900 K": 354}, "undoped_seebeck_coefficient_with_scattering_by_density_of_states_microvolt_per_K": {"900 K": 460}, "undoped_seebeck_coefficient_by_axis_microvolt_per_K": {"best conducting": {"900 K": 787}, "second": {"900 K": -740}, "third": {"900 K": 609}}, "undoped_conductivity_over_relaxation_time_1e18_per_ohm_m_s": {"900 K": 3e-05}, "undoped_conductivity_over_relaxation_time_by_axis_1e18_per_ohm_m_s": {"best conducting": {"900 K": 5.8e-05}, "second": {"900 K": 2.5e-05}, "third": {"900 K": 7.9e-06}}, "undoped_carriers_of_each_sign_per_cm3": {"900 K": 1900000000000000.0}, "fermi_level_above_the_conduction_band_bottom_eV": {"300 K": [-0.13, -0.07, -0.01, 0.1], "600 K": [-0.31, -0.2, -0.07, 0.08], "900 K": [-0.51, -0.34, -0.15, 0.06]}, "conductivity_mass_in_electron_masses": {"300 K": [2.5, 2.5, 2.5, 3.8], "600 K": [3.6, 3.6, 3.7, 5.5], "900 K": [5.0, 5.1, 5.2, 7.4]}, "seebeck_mass_in_electron_masses": {"300 K": [2.9, 2.8, 2.7, 1.4], "600 K": [2.0, 2.0, 1.9, 1.0], "900 K": [1.5, 1.5, 1.5, 0.88]}, "highest_power_factor_over_relaxation_time_1e10_W_per_m_K2_s": {"300 K": 6.5, "600 K": 6.6, "900 K": 5.6}, "doping_at_that_power_factor_per_cm3": {"300 K": 2e+20, "600 K": 2e+20, "900 K": 3e+20}, "seebeck_coefficient_at_that_power_factor_microvolt_per_K": {"300 K": -181, "600 K": -198, "900 K": -202}, "gap_of_these_bands_eV": 1.99}, "structure": {"cell": {"a": 18.169, "b": 10.608, "c": 6.531, "beta": 95.74}, "sites": [["Zn", "8j", 0.1255, 0.1738, 0.1751], ["P", "4i", 0.0241, 0, 0.8495], ["P", "4i", 0.2805, 0, 0.1228], ["P", "4i", 0.3751, 0, 0.7923], ["S", "4i", 0.0733, 0, 0.3441], ["S", "4i", 0.2583, 0, 0.7954], ["S", "4i", 0.3966, 0, 0.119], ["S", "8j", 0.0804, 0.1621, 0.829], ["S", "8j", 0.0842, 0.3498, 0.3419], ["S", "8j", 0.2474, 0.3383, 0.7469]], "relaxed_in": "r²SCAN+rVV10", "starting_structure": "a measured one from the Crystallography Open Database"}, "ground_state": {"method": "r²SCAN+rVV10", "program": "dft", "energy_above_hull_meV_per_atom": 0, "magnetic_order": "none"}, "notes_on_the_results": {"notes": ["The bands have a gap of 1.99 eV, against a gap of 1.99 eV without spin–orbit coupling.", "Within 0.3 eV of their bottom, the conduction bands have minima at Γ (one valley).", "The sums count the calculated bands' states within 1.2 eV of the band edges, with BoltzTraP2's limit on the Fermi function's argument (fd._FD_XMAX) set to 60. For the second set, our script finds the mean squared velocity at each energy in bins of 0.005 meV, on up to eight randomly shifted k-meshes.", "BoltzTraP2 interpolated the bands from 941 k-points that symmetry leaves distinct, and misses further points near the edges by about 1 meV. The crystal's lattice planes lie up to 9.1 Å apart, so each k-point near a band edge was put on a line of 16 across the zone, at right angles to those planes. As a check, the sums were repeated with lines of half as many, with other random shifts. That changes the given tables of Seebeck coefficients and conductivities by 1% or less, with a coefficient's size taken as at least 86 μV/K and at most 500.", "The undoped values hang on the gap, and the coefficient above all on the assumption that electrons and holes have the same relaxation time. At 900 K they hold only for a perfect crystal, since a real one's defects can outnumber so few carriers. At 300 and 600 K so few carriers cross the gap that they aren't given."]}, "run_times": {"this_property": ["r²SCAN single point (28 atoms, 24 k-points): 19 s on 4 vCPUs (AMD EPYC).", "r²SCAN single point (28 atoms, 64 k-points): 10 s on 16 vCPUs (AMD EPYC).", "r²SCAN single point with band energies, 3 runs (28 atoms, 24 k-points): from 8 s (bands at 11 k-points) to 14 s (bands at 47 k-points) on 16 vCPUs (AMD EPYC), summing to 34 s.", "r²SCAN+SOC single point with band energies, 2 runs (28 atoms, 24 k-points): 34 s (bands at 23 k-points) and 99 s (bands at 112 k-points) on 16 vCPUs (AMD EPYC).", "r²SCAN+SOC single point with band energies, 4 runs (28 atoms, 24 k-points, bands at 210 k-points): 5.6 to 6.2 min each on 16 vCPUs (Intel Xeon), summing to 24 min.", "BoltzTraP2, band interpolation and Boltzmann transport, 2 runs (28 atoms, 17 bands): 17 s (483 irreducible k-points) and 19 s (941 irreducible k-points) on 4 vCPUs (Intel Xeon).", "BoltzTraP2, band interpolation and search for valleys (28 atoms, 17 bands, 107 irreducible k-points): 2 s on 4 vCPUs (Intel Xeon).", "Together these used 7.1 vCPU-hours."]}}